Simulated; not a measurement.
{"formula": "CoZn5", "space_group": "Cmmm", "property": "magnetic moments under pressure", "method": {"name": "r²SCAN, from cells of slightly less and more volume with the shape and atoms relaxed, at 0 K", "program": "dft", "known_error": "In our tests of r²SCAN on three strongly magnetic metals, the net moment's fall with pressure was within 12% of the measured one in two of them, but three times too small in YFe₂, and in 29 crystals whose d ln m/d ln V was 1 or more, another meta-GGA found no magnetic order in half, and typically differed by a factor of two in the rest."}, "notes": ["The remaining notes are on the crystal's structure and ground state.", "r²SCAN puts the magnetic metals Cr, Fe and Co too low in energy beside many of their compounds, so one that has been made can seem unstable, most of all where that element is among its competing phases.", "r²SCAN can give a metal moments that are too large, or that the real one lacks, and can choose the wrong order."], "caution": "Some of these results are doubtful; see the notes after them.", "values": {"log_moment_slope_with_log_volume": null, "hydrostatic_bulk_modulus_GPa": null}, "structure": {"cell": {"a": 3.598, "b": 11.533, "c": 3.79}, "sites": [["Co", "2a", 0, 0, 0], ["Zn", "2c", 0.5, 0, 0.5], ["Zn", "4i", 0, 0.338, 0], ["Zn", "4j", 0, 0.164, 0.5]], "relaxed_in": "r²SCAN", "starting_structure": "a calculated one from the Alexandria database"}, "ground_state": {"method": "r²SCAN", "program": "dft", "energy_above_hull_meV_per_atom": 64, "magnetic_order": "antiferromagnetic"}, "notes_on_the_results": {"notes": ["Under pressure the cell's shape doesn't follow smoothly, so the numbers that follow may be far off, and don't count as results. With 2% less and more volume (steps of 0.02 in ln V), and the shape and atoms relaxed, in the same magnetic order, the pressure changes by +2.30 and −2.07 GPa, which is a bulk modulus of 109 GPa. Each 1% of volume changes a by 0.20%, b by 0.43% and c by 0.36%. The integral of the spin density's size, which is 0.25 μB per atom, changes by −3.99% when squeezed and by +3.98% when stretched, so d ln m/d ln V is 1.99."]}, "run_times": {"this_property": ["r²SCAN relaxation in a fixed cell, 8 runs (12 atoms, 600 k-points, spin-polarised): from 12 s (1 step) to 49 s (3 steps) on 16 vCPUs, summing to 3.9 min."]}}